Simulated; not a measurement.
{"formula": "CuCr2O4", "space_group": "I4_1/amd", "property": "lattice thermal conductivity", "of": {"temperature_K": 300}, "method": {"name": "the phonons' Boltzmann equation with three-phonon, four-phonon and isotope scattering but none by spins, and wave-like tunnelling between branches, on forces from r²SCAN+U", "program": "The DFT code, phono3py 4.13 and FourPhonon 1.3, with our own scripts for the force constants", "known_error": "In our test of r²SCAN near 300 K on 44 crystals that are bonded in three dimensions, it lay typically 13% above single crystals' measured values and 50% above polycrystals', and one in ten was off by a factor of 2. None of those was a metal or a magnet, or held hydrogen."}, "notes": ["The conductivity is a mean over directions, for the perfect lattice as it is at 0 K, whether or not that survives to this temperature.", "The force constants were fitted to the forces in 72 randomly displaced supercells, without the long-range forces of Born charges, for which the crystal's gap in r²SCAN+U is too narrow.", "The forces are those of the ferrimagnetic state that was calculated, at 0 K. Heat that the spins carry is left out, and so is their scattering of phonons. That scattering would lower the lattice's part, above all where the spins are disordered. In our test at 300 K, MnF₂, MnO and MnTe, and NiO and Fe₂O₃ with a U, came out at 0.7 to 1.4 times their measured conductivities, but Cr₂O₃ at 3.4 times.", "The strongest bonds set the cubic forces' share, which says little of a loosely held atom.", "The carriers' medians are weighted by the heat that each mode carries, and that of the free path needn't be the product of the other two. These medians follow whichever modes still carry the heat, so more scattering can raise them.", "Branches are counted from the lowest at each wavevector.", "The phonons' mesh has 490 wavevectors, and a listed mode's share of the heat is that of all its equivalent wavevectors together. The modes nearest Γ also stand for the longer waves that the mesh misses, so their shares, and those of the lowest frequencies, depend on the mesh.", "Tunnelling between branches is in the conductivity, and is left out of the shares of the heat and of the medians.", "The grains' walls are taken to scatter every phonon. The values by axis within one grain have the bulk crystal's tunnelling.", "The heat capacity and the diffusivity too are the vibrations' alone.", "Wavevectors q are in the reciprocal axes of the conventional cell.", "The remaining notes are on the crystal's structure and ground state.", "r²SCAN binds monovalent Cu in oxides too weakly against divalent Cu and the metal, by about 0.1 eV for each Cu atom in our test against measurement. So it makes Cu₂O unstable against CuO and Cu, though the real one is stable.", "r²SCAN+U can choose the wrong magnetic order, or give one to a crystal that really has none."], "caution": "The crystal's structure or ground state is in some doubt; see the notes after the results.", "structure": {"origin_choice": 2, "cell": {"a": 6.034, "c": 7.817}, "sites": [["Cu", "4a", 0, 0.75, 0.125], ["Cr", "8d", 0, 0, 0.5], ["O", "16h", 0, 0.0357, 0.2483]], "relaxed_in": "r²SCAN+U (U = 1 eV on Cr)", "starting_structure": "a measured one from the Crystallography Open Database"}, "values": {"conductivity_W_per_m_K": 6.5, "conductivity_by_axis_W_per_m_K": {"a": 6.8, "b": 6.8, "c": 5.9}, "isotopically_pure_conductivity_W_per_m_K": 6.5, "conductivity_in_100_nm_grains_W_per_m_K": 4.4, "conductivity_by_axis_within_one_100_nm_grain_W_per_m_K": {"a": 4.6, "b": 4.6, "c": 3.8}, "frequency_below_which_heat_is_carried_in_100_nm_grains_cm-1": {"50%": 132, "90%": 334}, "percent_of_heat_by_the_lowest_three_branches_in_100_nm_grains": 44, "lattice_thermal_diffusivity_mm2_per_s": 2.2, "isochoric_heat_capacity_MJ_per_m3_K": 3.01, "heat_carriers": {"median_free_path_nm": 20, "median_speed_km_per_s": 3.7, "median_lifetime_ps": 5.4, "percent_of_heat_capacity_that_carries_half_the_heat": 0.69}, "frequency_below_which_heat_is_carried_cm-1": {"50%": 77, "90%": 284}, "percent_of_heat_by_frequency_cm-1": {"0 to 50": 37, "50 to 100": 17, "100 to 150": 17, "150 to 200": 6, "200 to 250": 8, "250 to 300": 5, "300 to 350": 3, "350 to 400": 1, "over 400": 5}, "percent_of_heat_by_branch": {"1": 13, "2": 33, "3": 16, "4": 5, "5": 6, "6": 1, "7 to 42": 26}, "modes_that_carry_the_most_heat": [{"branch": 2, "at": "q = (1/7, 0, 0)", "equivalent_wavevectors": 4, "frequency_cm-1": 32, "speed_km_per_s": 4.1, "lifetime_ps": 120, "percent_of_heat": 14.1}, {"branch": 2, "at": "q = (1/7, 0, 1/5)", "equivalent_wavevectors": 8, "frequency_cm-1": 46, "speed_km_per_s": 3.8, "lifetime_ps": 40, "percent_of_heat": 7.2}, {"branch": 2, "at": "q = (0, 0, 1/5)", "equivalent_wavevectors": 2, "frequency_cm-1": 35, "speed_km_per_s": 4.0, "lifetime_ps": 67, "percent_of_heat": 4.1}, {"branch": 1, "at": "q = (0, 0, 1/5)", "equivalent_wavevectors": 2, "frequency_cm-1": 35, "speed_km_per_s": 4.0, "lifetime_ps": 67, "percent_of_heat": 4.1}, {"branch": 1, "at": "q = (1/7, 0, 0)", "equivalent_wavevectors": 4, "frequency_cm-1": 32, "speed_km_per_s": 3.8, "lifetime_ps": 35, "percent_of_heat": 3.6}, {"branch": 3, "at": "q = (1/7, 0, 0)", "equivalent_wavevectors": 4, "frequency_cm-1": 59, "speed_km_per_s": 6.5, "lifetime_ps": 9.1, "percent_of_heat": 2.7}, {"branch": 2, "at": "q = (2/7, 0, 0)", "equivalent_wavevectors": 4, "frequency_cm-1": 65, "speed_km_per_s": 4.1, "lifetime_ps": 27, "percent_of_heat": 2.4}, {"branch": 2, "at": "q = (2/7, 0, 1/5)", "equivalent_wavevectors": 8, "frequency_cm-1": 71, "speed_km_per_s": 3.7, "lifetime_ps": 12, "percent_of_heat": 1.6}], "heat_capacity_weighted_anharmonic_linewidth_percent_of_frequency": 2.5, "cubic_forces_at_classical_thermal_displacements_percent_of_harmonic": 15, "four_phonon_percent_of_heat_carrying_phonons_scattering": 12, "tunnelling_percent_of_conductivity": 8}, "ground_state": {"method": "r²SCAN+U", "program": "dft", "energy_above_hull_meV_per_atom": 15, "magnetic_order": "ferrimagnetic"}, "notes_on_the_results": {"notes": ["The conductivity would be 13% higher without four-phonon scattering, and unchanged in the relaxation-time approximation.", "Our own correction for the longest sound waves, which phono3py's mesh samples poorly, gives 16% of the conductivity.", "Tunnelling isn't calculated again for the mean values without four-phonon scattering, with one isotope of each element and in grains, but is held at 0.49 W/(m K).", "By the fitted force constants, the lowest optical mode at Γ is 80 cm⁻¹, moving the atoms mostly along c, with 70% of its kinetic energy on Cu, 16% on Cr and 15% on O; and the lowest mode of the waves that double the cell, at q = (1/2, 0, 1/2), is 67 cm⁻¹, moving the atoms mostly along c, with 83% of its kinetic energy on Cu and 11% on Cr.", "A separate calculation of its harmonic spectrum, by frozen waves, found no imaginary mode at its own wavevectors.", "The remaining notes are on the crystal's structure and ground state.", "The gap depends on the magnetic order: on the k-points of the final runs in r²SCAN+U, an order with opposed spins at +4.4 meV per Cu or Cr atom has a gap about 0.4 eV wider than the given order's.", "The crystal has moments on Cu, which has no U, and in our tests on such compounds so narrow a gap in r²SCAN+U was typically a seventh of HSE06's."]}, "run_times": {"this_property": ["Drawing of randomly displaced supercells: 2 s on 4 vCPUs (Intel Xeon).", "r²SCAN+U single point, 76 runs (spin-polarised): from 51 s (42 atoms, 32 k-points) to 6.0 min (70 atoms, 72 k-points) on 16 vCPUs (AMD EPYC), summing to 2.8 h.", "phono3py and FourPhonon, phonon Boltzmann transport with three-phonon scattering and randomly sampled four-phonon processes, after a fit of force constants to given forces (14 atoms, 490 three-phonon q-points): 2.6 min on 16 vCPUs (Intel Xeon).", "Together these used 45 vCPU-hours."]}}